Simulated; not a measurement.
{"formula": "TaTe2", "space_group": "P-6m2", "property": "band gap", "method": {"name": "HSE06, without phonons or spin–orbit coupling", "program": "dft", "known_error": "In our tests HSE06 left no gap in two magnets that are measured to have one of about 1 eV or more."}, "notes": ["The calculation keeps the crystal's symmetry, so it could miss a gap that needs orbitals or charges to order, or atoms to pair.", "Spin–orbit coupling, which is left out, can open a gap in a partly filled 4d or 5d shell.", "An atomic sphere holds only a third to three quarters of a 4d or 5d ion's spin.", "The remaining notes are on the crystal's structure and ground state.", "The magnetic orders were compared without spin–orbit coupling, which is strong on Ta, and can change which is lowest.", "r²SCAN+rVV10 can give a metal moments that are too large, or that the real one lacks, and can choose the wrong order."], "caution": "The crystal's structure or ground state is in some doubt; see the notes after the results.", "values": {"band_gap_eV": 0.0, "sizes_of_the_largest_moments_within_atomic_spheres_μB": {"Ta": 0.44}}, "measured": ["Measured on TaTe2 (C2/m): band gap 0 eV (metallic, no gap)."], "structure": {"cell": {"a": 3.692, "c": 28.048}, "sites": [["Ta", "1a", 0, 0, 0], ["Ta", "1d", "1/3", "2/3", 0.5], ["Ta", "2g", 0, 0, 0.2494], ["Te", "2g", 0, 0, 0.4352], ["Te", "2h", "1/3", "2/3", 0.0646], ["Te", "2i", "2/3", "1/3", 0.185], ["Te", "2i", "2/3", "1/3", 0.3143]], "relaxed_in": "r²SCAN+rVV10", "starting_structure": "a calculated one from the Open Quantum Materials Database"}, "ground_state": {"method": "r²SCAN+rVV10", "program": "dft", "energy_above_hull_meV_per_atom": 24, "band_gap_eV": 0.0, "band_gap_with_spin_orbit_eV": 0.0, "magnetic_order": "ferromagnetic", "kind_of_order_is_decided_in_this_method": false}, "notes_on_the_results": {"notes": ["Neither spin has a gap at the Fermi level in HSE06.", "The remaining notes are on the crystal's structure and ground state.", "The crystal lies 24 meV per atom above another structure of this formula, one from the Materials Project in space group C2/m.", "The magnetic order is undecided, since the lowest states are too close to rank with confidence.", "The Ta ions lie on a symmetry axis and, by a rough count from the net moment, may have their d level partly filled, and no run started from a Jahn–Teller distortion that alternates from ion to ion. So r²SCAN+rVV10 could have missed a gap that needs such a distortion, or an order of the orbitals or charges.", "Spin–orbit coupling takes the ground state's density of states at the Fermi level from 0.47 to 0.58 per eV per atom."]}, "run_times": {"this_property": ["HSE06 single point with band energies (12 atoms, 64 k-points, bands at 7 k-points, spin-polarised): 74 s on 16 vCPUs (AMD EPYC).", "HSE06 single point with band energies (12 atoms, 64 k-points, bands at 7 k-points, spin-polarised): 4.7 min on 32 vCPUs (Intel Xeon).", "PBEsol+U single point, 6 runs (12 atoms, 16 k-points, spin-polarised): 9 to 19 s each on 4 vCPUs (Intel Xeon), summing to 88 s.", "PBEsol+U search for the lowest filling of the orbitals (12 atoms, 16 k-points, spin-polarised, light settings): 50 s on 4 vCPUs (Intel Xeon).", "Together these used 3.0 vCPU-hours."]}}